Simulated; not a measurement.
{"formula": "C12H10MgO5S", "space_group": "C2/c", "property": "point defect", "of": {"defect": "H vacancy", "site": ["H", "8f", 0.1946, 0.3123, 0.1996]}, "method": {"name": "r²SCAN+rVV10 supercell at one k-point, searched from several starting structures in PBEsol, corrected for its size, and set against HSE06's band edges", "program": "VASP 6.6.1, with our DFT code for the band edges and the permittivity, and pydefect 0.10.1 for the correction"}, "notes": ["The remaining notes are on the crystal's structure and ground state.", "The gap in r²SCAN+rVV10 is typically 20 to 30% too narrow, by our tests."], "caution": "Some of these results are doubtful; see the notes after them.", "values": {"host_band_gap_eV": 4.18, "stable_charges": [0, -1], "transition_levels": [{"charges": "0/-1", "above_valence_band_eV": 2.96, "below_conduction_band_eV": 1.22}], "formation_energy_with_fermi_level_at_valence_band_top_eV": {"+1": 2.86, "0": 2.32, "-1": 5.28}, "formation_energy_with_fermi_level_in_mid_gap_eV": 2.32, "growth_for_these_energies": {"chemical_potentials_from_elements_at_0_K_eV": {"H": -0.32}, "in_equilibrium_with": ["the phases into which the crystal would decompose, in its place", "elemental C", "solid CH₄ from the Materials Project"]}, "unpaired_electrons": {"0": 1, "-1": 0}, "capture_of_a_carrier": {"charge_before": -1, "captures": "hole", "zero_phonon_line_eV": 2.96, "relaxation_energy_eV": 0.76, "mean_phonon_energy_meV": 107, "huang_rhys_factor": null, "classical_barrier_to_nonradiative_capture_eV": 1.59, "emission_peak_if_radiative_eV": 2.2, "emission_width_at_300_K_eV": 0.68}}, "structure": {"cell": {"a": 12.557, "b": 18.567, "c": 5.943, "beta": 113.77}, "sites": [["Mg", "4e", 0, 0.0246, 0.25], ["H", "8f", 0.0173, 0.1642, 0.1398], ["H", "8f", 0.0685, 0.3651, 0.4327], ["H", "8f", 0.1364, 0.1075, 0.7157], ["H", "8f", 0.1946, 0.3123, 0.1996], ["H", "8f", 0.2361, 0.4464, 0.5176], ["C", "8f", 0.1206, 0.335, 0.8118], ["C", "8f", 0.1325, 0.3721, 0.6192], ["C", "8f", 0.1893, 0.0739, 0.0919], ["C", "8f", 0.2024, 0.1124, 0.9011], ["C", "8f", 0.2033, 0.3427, 0.0522], ["C", "8f", 0.2264, 0.4174, 0.6665], ["O", "4e", 0, 0.1319, 0.25], ["O", "8f", 0.0213, 0.2396, 0.9747], ["O", "8f", 0.0985, 0.0308, 0.0469], ["S", "4e", 0, 0.721, 0.25]], "relaxed_in": "r²SCAN+rVV10", "starting_structure": "a measured one from the Crystallography Open Database"}, "ground_state": {"method": "r²SCAN+rVV10", "program": "our DFT code", "energy_above_hull_meV_per_atom": 212, "magnetic_order": "none"}, "notes_on_the_results": {"notes": ["Charges from +3 to −1 were calculated, in a supercell of 116 atoms whose images lie 11.4 Å apart. There, at one mean-value k-point, away from Γ, VASP relaxed eleven defect structures with PBEsol, and then, with r²SCAN+rVV10, the best at each charge that the defect held. A relaxation stops, often at its first step in the second functional, once it is predicted to gain under 4 meV more in the first or 8 meV in the second, and that gain is counted. One that runs out of steps may have up to 50 meV left. The size correction (after Kumagai and Oba) uses a static permittivity of 3.4 to 4.6 by axis. Of two sites it is on the one that is lowest at a charge of +1, by 0.06 eV in PBEsol. Its other charges were started only there, and on another site its levels may differ. Of the five sites that H has, only three were calculated.", "Aligned by the mean electrostatic potential, HSE06's valence-band top lies 0.39 eV below r²SCAN+rVV10's, and its conduction-band bottom 0.34 eV above r²SCAN+rVV10's, whose gap is 3.45 eV with the supercell's settings. Unless it is said below, a deep level stays put while those edges move, so its depth changes by that edge's shift.", "At a charge of 0, with one unpaired electron and 73% of the atoms' spin on one C, its nearest C (at first 1.08 Å away) moves about 0.05 Å outwards. At a charge of −1, its nearest C (at first 1.08 Å away) moves about 0.05 Å inwards.", "By these energies the crystal can't form from H₂ and O₂ at 1000 K and 1 bar (−0.71 eV for H and −1.10 eV for O), so, of the growths that its competing phases allow, the one that needs the least of those gases is taken, whether or not it is the best. These energies put the crystal 212 meV per atom above its competing phases of other formulas, so it is taken as level with them, which narrows the chemical potentials' range or fixes them.", "At a charge of −1 the defect can capture a hole from the valence-band top, which frees 2.96 eV. The atoms then move, by 2.8 amu^½ Å in mass-weighted distance, and give 0.76 eV to phonons, so the emission peaks at 2.20 eV. Of that relaxation, 0.19 eV is the correction for the cell's size, mostly for the ions' polarisation beyond it. The motion and its forces are only those within the cell. By the forces that set off that motion, the phonons' mean energy is 107 meV, and so the Huang–Rhys factor is 7.1. That makes the band 0.67 eV wide at half its height in the cold, and 0.68 eV at 300 K. The two states' parabolas cross 1.6 eV up, which is the classical barrier to capture without light. Any error in HSE06's gap passes into these energies. Stiff modes rule the phonons' mean energy, and far softer ones the atoms' motion, so that Huang–Rhys factor can't be trusted. The hole is taken from its band's edge, though by this method it first traps itself in this crystal, by perhaps 0.22 eV, which would lower the zero-phonon line by as much. In our tests in GaN, this method's emission peaks were 0.15 to 0.9 eV too low.", "It didn't settle on every site, so a lower one may have been missed.", "No growth is in equilibrium with so unstable a crystal. Its own atoms' chemical potentials are on average 0.21 eV higher than those that are used, and one element's may be many times that, which would shift the formation energies, but not the levels.", "HSE06 often makes so wide a gap too narrow, by a few tenths of an eV or, in the widest, by over 2 eV, so levels may lie further from one edge or both than is given, and one just inside the true gap may be missed. The edges' error also passes into the formation energies of charged states, and of those with a shallow or localised carrier."], "on_the_method": {"known_error": "This sort of defect wasn't checked systematically, but donors' levels deeper than 0.1 eV were 0.4 eV from measured ones on average, and anion vacancies' 0.6 eV; formation energies were 0.5 eV off for Schottky and Frenkel pairs, nearly all in halides, and a like calculation of neutral oxygen vacancies was 0.8 eV off."}}, "run_times": {"this_property": ["Our DFT code, r²SCAN single point, 2 runs (58 atoms): 7 s (16 k-points) and 17 s (72 k-points) on 16 vCPUs (AMD EPYC).", "Our DFT code, r²SCAN single point with band energies, 3 runs (58 atoms, 16 k-points): from 14 s (bands at 25 k-points) to 50 s (bands at 64 k-points) on 16 vCPUs, summing to 91 s.", "Our DFT code, HSE06 single point with band energies (58 atoms, 10 k-points, bands at 6 k-points): 4.1 min on 16 vCPUs (AMD EPYC).", "Our DFT code, r²SCAN single point with band energies (58 atoms, 45 k-points, bands at 4 k-points): 13 s on 16 vCPUs (AMD EPYC).", "Our DFT code, r²SCAN DFPT Γ-point phonons, permittivity and Born charges with their ground state (58 atoms, 16 k-points, further k-points of its own for the field's response): 2.2 min on 16 vCPUs (AMD EPYC).", "pydefect, finite-size charge corrections, 10 runs: 2 to 3 s each on 4 vCPUs, summing to 24 s.", "Its runs, timed or not, include those on the perfect crystal, and any on an element, but not those behind its hull of competing phases."]}}